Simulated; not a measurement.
{"formula": "RbLi2YBr6", "space_group": "R3", "property": "refractive index and optical absorption", "method": {"name": "r²SCAN+rVV10 by independent particles, moved to HSE06's gap, without excitons, local fields, phonons or spin–orbit coupling", "program": "dft", "known_error": "In our tests on 54 crystals with direct gaps over 1.2 eV, it missed the refractive index measured below the gap by 3% on average, while Abbe numbers were about a quarter too high, and absorption near the edge was often only half the measured."}, "notes": ["The onsets rest on HSE06's gap, which is too narrow in such halides, and leave out excitons, which lower a real edge and so take back part of that error. In our tests on five, that gap lay from 1.5 eV under the measured edge of absorption to 0.3 above it.", "Coordinates of k are in the reciprocal axes of the conventional cell.", "The remaining notes are on the crystal's structure and ground state.", "The gap of a halide in r²SCAN+rVV10 is typically 25 to 35% too narrow, by our tests."], "caution": "Some of these results are doubtful; see the notes after them.", "values": {"refractive_index_at_long_wavelengths": 1.79, "electronic_permittivity": 3.21, "refractive_index_at_589_nm": 1.83, "birefringence_at_long_wavelengths": 0.003, "birefringence_at_589_nm": 0.003, "abbe_number": 32, "onset_of_direct_absorption_at_1_per_μm_eV": 5.55, "onset_above_band_gap_eV": 0.02, "onset_of_direct_absorption_at_10_per_μm_eV": 5.6, "direct_absorption_at_589_nm_per_μm": 0, "efficiency_of_an_ideal_solar_cell_0.5_μm_thick_by_direct_absorption_percent": 0.0}, "structure": {"cell": {"a": 7.213, "c": 19.525}, "sites": [["Rb", "3a", 0, 0, 0], ["Li", "3a", 0, 0, 0.2155], ["Li", "3a", 0, 0, 0.7266], ["Y", "3a", 0, 0, 0.5336], ["Br", "9b", 0.0054, 0.3478, 0.4665], ["Br", "9b", 0.1064, 0.7686, 0.2951]], "relaxed_in": "r²SCAN+rVV10", "starting_structure": "a calculated one from the Alexandria database"}, "ground_state": {"method": "r²SCAN+rVV10", "program": "dft", "energy_above_hull_meV_per_atom": 44, "magnetic_order": "none"}, "notes_on_the_results": {"notes": ["Every transition is moved up by 0.79 eV, which makes the least direct gap 5.55 eV, as in HSE06. The band gap in HSE06 is 5.52 eV, and without phonons nothing is absorbed between the two.", "The transition across r²SCAN+rVV10's least direct gap, at a point near k = (0.46, 0.03, 0.11), is weak: its Kane energy 2|p|²/m is 0.12 eV, as a mean over polarisations (0.16 across c and 0.03 along c). The first transition at that point whose mean Kane energy is 1 eV or more lies 1.57 eV higher. But absorption is strong just above that gap, so the transition across the least direct gap doesn't describe the edge.", "Up to 13 eV, the mean ε₂, smoothed by 0.1 eV, has peaks of 2.9 at 5.9 eV and 4.9 at 8.4 eV.", "Spin–orbit coupling, which is left out, narrows the least direct gap by 0.13 eV, and may move the onsets by as much."]}, "run_times": {"this_property": ["HSE06 single point with band energies (10 atoms, 25 k-points, bands at 5 k-points): 32 s on 16 vCPUs (Intel Xeon).", "r²SCAN+rVV10 single point with independent-particle optics (10 atoms, 4×4×4 k-mesh, 91 bands, k·p interpolation between the k-points): 52 s on 4 vCPUs (Intel Xeon).", "r²SCAN+rVV10 single point with independent-particle optics (10 atoms, 4×4×4 k-mesh, 1 k-point for the optics, 34 empty bands): 53 s on 4 vCPUs (Intel Xeon).", "Together these used 16 vCPU-minutes."]}}